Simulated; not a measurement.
{"material": "amorphous SiO₂/largely crystalline HfO₂ with an oxide layer of Mo, at 10.9×10¹⁴ cations/cm²", "family": "thinner and thicker dipole layers between amorphous silica and largely crystalline hafnia", "design": {"dopant": "Mo", "codopant": null, "share": 50, "cations": 12}, "added_cations_1e14_per_cm2": {"Mo": 10.88}, "method": "Learned potentials made this structure. NEP89 quenched the two films, and PET-MAD relaxed them, and then, with every mass set to 25 u, melted the middle of the stack at 5000 K, held it at 3200 K for 4.5 ps, cooled it to 1400 K in 9 ps and then to 100 K, and relaxed it. r²SCAN at 500 eV (PAW, Γ point, dipole correction) then relaxed it for up to 12 steps, towards 0.12 eV/Å. Atoms tagged 0 stayed where the potentials put them, and those tagged 2 moved as one body. The undoped stacks' and crystalline oxides' values were calculated beforehand in the DFT code, with the same PAW files. A threshold shift is the vacuum step of a blank, which is the same stack with a layer of HfO₂, less this stack's. The blank's layer has as many cations as this one. What HSE06 adds to the blank is taken from a blank with eight. No cell was tested for whether bonds still join the silica to the hafnia.", "check_against_measurements": "At this dose the method failed its check. With La, Al and Y, mean shifts from the blank were 0.37 V off, where predicting no shift gives 0.29, though the three came out in the measured order. From the stack with no layer, which wasn't the check's zero, they were 0.20 V off. The measured values were interpolated or scaled from other doses, and the other elements and quantities are unchecked at this one. No measured shift was compared for Mo.", "limits": "There is no silicon channel, gate metal or fixed charge, and the layer was put at the interface by hand. The potentials have no explicit long-range electrostatics. PET-MAD's energies favour large dipoles more than r²SCAN's do, so it probably exaggerates differences between layers. The slab's free faces can set its gap. The melt's height is fixed by an assumed volume for each oxide, which the added thickness mostly repeats.", "note": "This is one small glass. Its step scatters from glass to glass by 0.6 to 1.2 V, depending on the layer, so only the mean of many is a prediction. A state's shares are as the DFT code divides it among the atoms, and another division would give other shares.", "zero_of_the_shifts": "The blank only adds HfO₂ to HfO₂, which should shift nothing, yet its vacuum step lies 0.41 ± 0.05 V from that of the stack with no layer, for an unknown cause. So the zero of these shifts is unsure by about that much, and those from the blank were mostly more negative than the measured ones.", "threshold_shift_of_all_cells_V": {"mean": -0.455, "standard_error": 0.092, "cells": 126, "mean_from_the_stack_with_no_layer": -0.041}, "r2SCAN": {"vacuum_step_hafnia_less_silica_eV": -1.093, "slab_gap_eV": 2.424, "highest_filled_state_shares": {"Si": 0.0, "O": 0.95, "Hf": 0.05, "Mo": 0.0}, "lowest_empty_state_shares": {"Si": 0.01, "O": 0.35, "Hf": 0.0, "Mo": 0.64}, "threshold_shift_V": 0.388, "largest_force_left_eV_per_angstrom": 0.195, "dopants": {"Mo": {"effective_coordination_number": 3.88, "oxygen_bond_angstrom": 1.781, "share_of_its_oxygens_on_Si": 0.18, "share_of_its_oxygens_on_Hf": 0.29}}, "Si_O_Si_bridges": 44, "oxygens_on_one_Si": 8, "O_O_bonds": 0}, "structure_from_the_learned_potentials": {"cell_angstrom": [10.5, 10.5, 33.0], "elements": "Si Si O O Si O Si O O O O O Si O O O Si O O O O Si O O Si O O O O O Si O O O O O O Si O O Si O O O Si O O O O O O Si O Si O O O Si O Si Si O Si Si Si Si Si O Si O Si O O O O Hf O Hf O O Hf O O Hf Hf Hf O Hf Hf O Hf O O O O O O O O Hf Hf O O O Hf Hf O Hf O O O O O Hf O O Hf Hf O O O Hf O O O O O Hf O O O Hf Hf O O O O Hf Hf Hf O O O O O O O Mo O Mo O O O O O O Mo O O Mo O Mo O O O O O O O O Mo Mo O O O Mo Mo O O Mo O Mo O O Mo O O O O O O O", "tags": "111011001010100101001111001110011000111011100111001000000111101000000110222122221111121121111222212122212212221121122211112111211122212211212121111111111111111111111111111111111111111111111111", "positions_angstrom": [[8.742, 8.583, 11.29], [9.991, 4.377, 11.509], [9.29, 7.625, 10.104], [8.092, 8.083, 7.812], [0.187, 2.778, 9.127], [9.037, 7.754, 12.655], [3.524, 4.917, 7.837], [3.116, 3.634, 6.892], [1.208, 10.097, 9.647], [4.098, 6.416, 5.345], [4.219, 3.064, 11.386], [0.769, 2.7, 5.916], [1.536, 10.344, 13.408], [2.774, 8.664, 6.315], [2.64, 6.227, 7.478], [7.531, 1.349, 9.847], [5.498, 5.743, 5.977], [0.322, 4.029, 10.154], [1.29, 6.825, 5.389], [4.812, 10.078, 5.909], [3.143, 8.634, 10.536], [4.56, 4.446, 10.633], [0.135, 5.692, 12.146], [3.214, 0.788, 10.6], [6.309, 0.128, 6.103], [5.06, 5.32, 7.484], [4.808, 8.026, 12.366], [4.552, 5.57, 11.782], [3.489, 4.666, 9.432], [6.863, 2.955, 7.546], [2.055, 2.389, 6.872], [5.105, 1.966, 9.206], [2.963, 9.706, 13.012], [10.346, 6.828, 7.73], [1.585, 2.335, 8.43], [8.13, 5.674, 8.824], [1.044, 0.78, 12.184], [7.167, 0.511, 11.21], [5.618, 0.78, 11.53], [6.619, 6.899, 5.921], [0.332, 0.348, 10.79], [10.156, 1.608, 10.081], [6.832, 6.627, 11.114], [3.594, 10.123, 8.344], [2.75, 7.057, 6.084], [8.432, 4.54, 11.138], [6.074, 4.406, 10.011], [7.335, 9.386, 11.13], [6.418, 1.572, 5.344], [9.166, 7.465, 5.489], [8.034, 1.14, 12.448], [3.431, 10.082, 6.738], [10.021, 4.987, 5.979], [7.791, 7.989, 6.204], [2.642, 0.963, 6.374], [6.151, 4.342, 5.37], [6.517, 0.387, 7.688], [3.263, 8.376, 12.141], [9.734, 9.829, 11.271], [2.815, 9.992, 9.737], [4.543, 1.65, 10.7], [9.66, 3.036, 7.899], [7.367, 5.334, 10.236], [9.029, 7.041, 8.651], [10.364, 6.546, 6.119], [6.956, 3.012, 5.913], [6.589, 1.735, 8.574], [8.534, 3.008, 5.517], [9.867, 3.431, 6.324], [9.919, 3.2, 12.669], [5.653, 6.664, 12.268], [7.341, 9.453, 5.651], [6.027, 7.41, 27.65], [8.42, 9.159, 25.643], [3.22, 0.409, 27.597], [8.292, 7.166, 20.332], [5.698, 2.16, 25.839], [9.837, 0.406, 26.128], [6.027, 0.41, 27.65], [3.17, 9.161, 25.64], [0.435, 7.32, 22.455], [9.707, 2.268, 22.031], [2.835, 9.11, 19.105], [3.3, 2.016, 23.563], [0.408, 3.94, 21.584], [7.171, 9.159, 27.227], [7.29, 3.248, 20.492], [8.397, 2.26, 23.543], [4.585, 7.41, 26.123], [0.568, 0.301, 20.311], [2.953, 9.2, 23.473], [1.451, 5.359, 22.607], [3.93, 3.91, 24.039], [5.698, 5.659, 25.838], [3.169, 2.161, 25.641], [0.778, 0.406, 27.653], [3.169, 5.663, 25.641], [3.639, 7.922, 21.587], [8.468, 3.911, 27.602], [8.32, 5.633, 23.473], [1.923, 5.657, 27.228], [6.027, 3.911, 27.652], [0.448, 9.158, 25.84], [7.102, 7.345, 23.674], [7.172, 5.659, 27.228], [1.923, 2.157, 27.228], [8.132, 5.604, 18.984], [7.172, 2.159, 27.228], [0.777, 3.908, 27.656], [3.218, 3.909, 27.596], [1.067, 7.219, 20.43], [7.066, 5.762, 21.723], [8.419, 2.161, 25.644], [5.65, 7.278, 22.146], [4.44, 0.363, 24.07], [3.219, 7.41, 27.599], [9.835, 7.407, 26.128], [4.586, 3.911, 26.124], [7.088, 3.818, 23.388], [9.614, 4.006, 23.977], [3.678, 10.474, 21.795], [3.143, 5.799, 23.584], [0.447, 5.658, 25.841], [4.951, 2.266, 22.242], [9.954, 3.56, 19.686], [9.635, 7.254, 24.032], [0.447, 2.158, 25.843], [5.837, 4.05, 21.74], [1.722, 2.458, 22.312], [1.899, 7.459, 23.862], [0.779, 7.407, 27.653], [1.924, 9.156, 27.227], [9.835, 3.907, 26.129], [9.302, 8.534, 19.136], [8.468, 7.41, 27.603], [8.469, 0.408, 27.601], [7.143, 0.769, 23.016], [7.983, 9.207, 23.456], [4.587, 0.411, 26.125], [0.562, 0.674, 22.413], [5.698, 9.16, 25.837], [9.555, 0.332, 23.865], [8.419, 5.662, 25.643], [3.246, 1.915, 19.243], [8.995, 8.446, 21.882], [9.567, 5.734, 21.73], [5.536, 9.308, 14.84], [5.891, 6.739, 15.591], [4.527, 5.534, 22.11], [5.271, 0.419, 15.346], [5.763, 5.152, 16.184], [6.593, 0.31, 17.139], [0.549, 9.077, 13.66], [8.705, 9.852, 15.74], [2.729, 5.302, 15.035], [7.167, 7.445, 16.43], [9.655, 10.296, 19.347], [6.513, 7.817, 20.386], [6.932, 1.405, 14.982], [3.276, 3.597, 19.199], [8.421, 0.301, 20.364], [2.991, 5.878, 16.601], [3.506, 6.414, 18.961], [6.074, 9.26, 22.529], [1.901, 4.184, 20.188], [6.274, 6.47, 13.746], [4.842, 4.02, 19.926], [1.578, 0.706, 14.771], [4.442, 1.212, 14.114], [1.522, 6.549, 17.082], [0.301, 7.255, 13.21], [1.976, 0.655, 16.594], [7.434, 3.747, 13.768], [3.277, 4.166, 17.467], [1.908, 0.484, 23.901], [8.51, 2.479, 13.65], [2.764, 7.66, 19.95], [5.867, 0.513, 20.272], [3.829, 0.403, 16.634], [5.418, 0.418, 21.874], [2.128, 7.3, 12.621], [8.137, 0.765, 16.43], [9.256, 2.076, 15.222], [1.456, 2.136, 17.206], [8.295, 3.822, 19.124], [0.108, 6.598, 14.714], [9.366, 0.88, 17.89], [1.055, 9.954, 17.385], [4.397, 7.471, 23.974], [4.207, 7.318, 16.231], [1.176, 9.227, 22.316], [7.903, 3.009, 17.66]]}, "structure_after_r2SCAN": {"cell_angstrom": [10.5, 10.5, 33.0], "elements": "Si Si O O Si O Si O O O O O Si O O O Si O O O O Si O O Si O O O O O Si O O O O O O Si O O Si O O O Si O O O O O O Si O Si O O O Si O Si Si O Si Si Si Si Si O Si O Si O O O O Hf O Hf O O Hf O O Hf Hf Hf O Hf Hf O Hf O O O O O O O O Hf Hf O O O Hf Hf O Hf O O O O O Hf O O Hf Hf O O O Hf O O O O O Hf O O O Hf Hf O O O O Hf Hf Hf O O O O O O O Mo O Mo O O O O O O Mo O O Mo O Mo O O O O O O O O Mo Mo O O O Mo Mo O O Mo O Mo O O Mo O O O O O O O", "tags": "111011001010100101001111001110011000111011100111001000000111101000000110222122221111121121111222212122212212221121122211112111211122212211212121111111111111111111111111111111111111111111111111", "positions_angstrom": [[8.832, 8.62, 11.32], [10.102, 4.46, 11.466], [9.299, 7.667, 10.093], [8.092, 8.083, 7.812], [0.196, 2.784, 9.125], [9.153, 7.779, 12.677], [3.524, 4.917, 7.837], [3.116, 3.634, 6.892], [1.302, 10.074, 9.737], [4.098, 6.416, 5.345], [4.247, 3.094, 11.41], [0.769, 2.7, 5.916], [1.69, 10.369, 13.466], [2.774, 8.664, 6.315], [2.64, 6.227, 7.478], [7.581, 1.371, 9.814], [5.498, 5.743, 5.977], [0.347, 4.092, 10.068], [1.29, 6.825, 5.389], [4.812, 10.078, 5.909], [3.341, 8.663, 10.577], [4.592, 4.459, 10.632], [0.267, 5.788, 12.056], [3.292, 0.798, 10.636], [6.309, 0.128, 6.103], [5.06, 5.32, 7.484], [4.94, 8.016, 12.489], [4.579, 5.622, 11.742], [3.517, 4.664, 9.432], [6.863, 2.955, 7.546], [2.055, 2.389, 6.872], [5.129, 1.98, 9.233], [3.125, 9.76, 13.035], [10.346, 6.828, 7.73], [1.585, 2.335, 8.43], [8.13, 5.674, 8.824], [1.149, 0.805, 12.256], [7.271, 0.598, 11.231], [5.718, 0.855, 11.565], [6.619, 6.899, 5.921], [0.438, 0.372, 10.858], [10.245, 1.614, 10.125], [6.873, 6.659, 11.075], [3.594, 10.123, 8.344], [2.75, 7.057, 6.084], [8.517, 4.605, 11.168], [6.126, 4.392, 10.056], [7.448, 9.468, 11.187], [6.418, 1.572, 5.344], [9.166, 7.465, 5.489], [8.174, 1.301, 12.39], [3.431, 10.082, 6.738], [10.021, 4.987, 5.979], [7.791, 7.989, 6.204], [2.642, 0.963, 6.374], [6.151, 4.342, 5.37], [6.517, 0.387, 7.688], [3.418, 8.414, 12.187], [9.865, 9.827, 11.342], [2.908, 9.995, 9.78], [4.605, 1.68, 10.745], [9.66, 3.036, 7.899], [7.413, 5.337, 10.254], [9.029, 7.041, 8.651], [10.364, 6.546, 6.119], [6.956, 3.012, 5.913], [6.589, 1.735, 8.574], [8.534, 3.008, 5.517], [9.867, 3.431, 6.324], [10.166, 3.252, 12.577], [5.73, 6.642, 12.257], [7.341, 9.453, 5.651], [6.965, 7.22, 27.533], [9.358, 8.968, 25.526], [4.158, 0.219, 27.481], [9.253, 7.015, 20.216], [6.636, 1.969, 25.722], [10.774, 0.215, 26.011], [6.965, 0.22, 27.534], [4.108, 8.97, 25.524], [1.382, 7.112, 22.365], [10.641, 2.12, 21.916], [3.624, 8.863, 18.903], [4.233, 1.849, 23.436], [1.347, 3.767, 21.492], [8.109, 8.968, 27.111], [8.247, 3.117, 20.225], [9.341, 2.064, 23.436], [5.523, 7.219, 26.007], [1.537, 0.256, 20.141], [3.88, 9.027, 23.351], [2.409, 5.169, 22.522], [4.862, 3.724, 23.935], [6.636, 5.468, 25.721], [4.107, 1.97, 25.524], [1.716, 0.216, 27.537], [4.107, 5.472, 25.524], [4.581, 7.696, 21.389], [9.406, 3.72, 27.485], [9.259, 5.439, 23.353], [2.861, 5.466, 27.112], [6.965, 3.72, 27.535], [1.386, 8.968, 25.724], [8.038, 7.138, 23.578], [8.11, 5.468, 27.112], [2.861, 1.967, 27.112], [9.153, 5.451, 18.841], [8.11, 1.968, 27.112], [1.715, 3.717, 27.54], [4.156, 3.719, 27.48], [1.955, 7.004, 20.318], [8.026, 5.587, 21.582], [9.357, 1.97, 25.527], [6.607, 7.09, 22.012], [5.368, 0.187, 23.937], [4.157, 7.219, 27.483], [10.773, 7.217, 26.012], [5.524, 3.72, 26.007], [8.05, 3.615, 23.192], [10.554, 3.814, 23.88], [4.68, 10.224, 21.645], [4.104, 5.612, 23.471], [1.385, 5.467, 25.725], [5.886, 2.107, 22.115], [10.934, 3.412, 19.542], [10.593, 7.04, 23.936], [1.385, 1.967, 25.727], [6.804, 3.861, 21.546], [2.661, 2.272, 22.192], [2.857, 7.283, 23.746], [1.717, 7.217, 27.536], [2.862, 8.966, 27.111], [10.773, 3.716, 26.012], [10.198, 8.462, 19.071], [9.406, 7.219, 27.486], [9.406, 0.218, 27.484], [8.024, 0.602, 23.029], [8.931, 9.007, 23.348], [5.525, 0.22, 26.009], [1.481, 0.485, 22.248], [6.636, 8.97, 25.721], [10.494, 0.14, 23.736], [9.357, 5.471, 25.527], [4.085, 1.829, 19.099], [9.929, 8.13, 21.814], [10.527, 5.504, 21.636], [5.889, 9.648, 14.687], [6.536, 6.536, 15.523], [5.508, 5.321, 22.009], [5.72, 0.681, 15.373], [6.64, 5.01, 16.258], [6.981, 0.702, 17.12], [0.697, 9.112, 13.731], [9.222, 10.05, 16.052], [3.443, 5.298, 14.948], [7.879, 7.429, 16.017], [10.503, 10.218, 19.374], [7.469, 7.631, 20.244], [7.469, 1.502, 14.96], [4.172, 3.507, 19.055], [9.544, -0.052, 20.766], [3.657, 5.771, 16.555], [4.32, 6.171, 18.792], [7.069, 9.064, 22.4], [2.858, 4.08, 20.119], [6.437, 6.283, 13.656], [5.778, 3.874, 19.738], [1.87, 0.72, 14.824], [4.884, 1.634, 14.254], [2.167, 6.398, 17.036], [0.438, 7.296, 13.214], [2.398, 0.745, 16.612], [7.908, 3.881, 13.93], [4.022, 4.024, 17.294], [2.846, 0.294, 23.738], [8.83, 2.516, 13.663], [3.628, 7.448, 19.803], [6.951, 0.401, 20.237], [4.215, 0.472, 16.622], [6.395, 0.245, 21.806], [2.256, 7.359, 12.638], [8.634, 1.037, 16.546], [9.779, 2.017, 15.111], [1.952, 2.255, 17.212], [9.309, 3.688, 18.919], [0.327, 6.554, 14.69], [9.694, 0.909, 18.236], [1.49, 10.086, 17.512], [5.342, 7.301, 23.825], [4.934, 7.182, 16.242], [2.099, 9.033, 22.166], [8.846, 3.053, 17.343]]}, "run_times": ["melt and quench of 2 cells with the learned potential PET-MAD, 64 runs (192 atoms): 2,609 to 7,186 s each on 4 vCPUs (AMD EPYC, Intel Xeon).", "r²SCAN relaxation, 127 runs (192 atoms): 134 to 1,825 s each on 16 vCPUs (AMD EPYC, Intel Xeon).", "HSE06 single point, 4 runs (192 atoms): 673 to 874 s each on 16 vCPUs (AMD EPYC)."]}